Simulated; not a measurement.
{"formula": "MgCoBO4", "space_group": "Pnma", "property": "point defect", "of": {"defect": "Al on Mg's site"}, "method": {"name": "r²SCAN supercell at one k-point, searched from several starting structures in PBEsol, corrected for its size, and set against HSE06's band edges", "program": "VASP 6.6.1, with our DFT code for the band edges and the permittivity, and pydefect 0.10.1 for the correction"}, "notes": ["Charges from +1 to −1 were calculated, in a supercell of 112 atoms whose images lie 10.3 Å apart. There, at one mean-value k-point, away from Γ, VASP relaxed ten defect structures with PBEsol, and then, with r²SCAN, the best at each charge that the defect held. A relaxation stops, often at its first step in the second functional, once it is predicted to gain under 4 meV more in the first or 8 meV in the second, and that gain is counted. One that runs out of steps may have up to 50 meV left. The size correction (after Kumagai and Oba) uses a static permittivity of 6.6 to 9.0 by axis.", "Only the nearest neighbours are listed, so longer bonds may be left out. The host's Co may turn high-spin beside a defect, which wasn't sought, so lower states may have been missed. HSE06 may make the gap of a non-magnetic compound of Co far too wide, as it does pyrite's by over 1 eV, so levels may lie nearer one edge or both than is given. The edges' error also passes into the formation energies of charged states, and of those with a shallow or localised carrier.", "The remaining notes are on the crystal's structure and ground state.", "The gap in r²SCAN is typically 20 to 30% too narrow, by our tests."], "caution": "Some of these results are doubtful; see the notes after them.", "structure": {"cell": {"a": 9.837, "b": 5.682, "c": 4.319}, "sites": [["Mg", "4c", 0.2264, 0.25, 0.4898], ["Co", "4a", 0, 0, 0], ["B", "4c", 0.414, 0.25, 0.9151], ["O", "4c", 0.0532, 0.25, 0.7426], ["O", "4c", 0.4173, 0.25, 0.2526], ["O", "8d", 0.1501, 0.5398, 0.2782]], "relaxed_in": "r²SCAN", "starting_structure": "a guess, made by putting other elements into another crystal's structure, and relaxing or resizing it with learned potentials"}, "values": {"host_band_gap_eV": 4.4, "stable_charges": [1, 0], "transition_levels": [{"charges": "+1/0", "above_valence_band_eV": 3.26, "below_conduction_band_eV": 1.14}], "formation_energy_with_fermi_level_at_valence_band_top_eV": {"+1": -1.97, "0": 1.29}, "formation_energy_with_fermi_level_in_mid_gap_eV": 0.23, "growth_for_these_energies": {"favours_the_defect": "most", "chemical_potentials_from_elements_at_0_K_eV": {"Al": -6.14, "Mg": -4.85}, "in_equilibrium_with": ["solid Mg₂B₂O₅ from the Materials Project", "solid Co₃O₄ from the Materials Project", "solid MgB₄O₇ from the Materials Project", "solid MgAlBO₄ from the Materials Project"]}, "unpaired_electrons": {"+1": 0, "0": 1}, "capture_of_a_carrier": {"charge_before": 0, "captures": "hole", "zero_phonon_line_eV": 3.26, "relaxation_energy_eV": 0.5, "mean_phonon_energy_meV": 76, "huang_rhys_factor": 6.6, "classical_barrier_to_nonradiative_capture_eV": 3.83, "emission_peak_if_radiative_eV": 2.76, "emission_width_at_300_K_eV": 0.48}}, "ground_state": {"method": "r²SCAN", "program": "our DFT code", "energy_above_hull_meV_per_atom": 0, "magnetic_order": "none"}, "notes_on_the_results": {"notes": ["Aligned by the mean electrostatic potential, HSE06's valence-band top lies 1.58 eV below r²SCAN's, and its conduction-band bottom 0.76 eV above r²SCAN's, whose gap is 2.07 eV with the supercell's settings. Unless it is said below, a deep level stays put while those edges move, so its depth changes by that edge's shift.", "At a charge of +1, it has 6 O at 1.90 to 2.05 Å, where Mg had 6 O at 2.02 to 2.14 Å. At a charge of 0, with one unpaired electron and 79% of the atoms' spin on two Co, it has 6 O at 1.92 to 1.97 Å, where Mg had 6 O at 2.02 to 2.14 Å.", "At a charge of 0 the defect can capture a hole from the valence-band top, which frees 3.26 eV. The atoms then move, by 1.1 amu^½ Å in mass-weighted distance, and give 0.50 eV to phonons, so the emission peaks at 2.76 eV. Of that relaxation, 0.16 eV is the correction for the cell's size, mostly for the ions' polarisation beyond it. The motion and its forces are only those within the cell. By the forces that set off that motion, the phonons' mean energy is 76 meV, and so the Huang–Rhys factor is 6.6. That makes the band 0.46 eV wide at half its height in the cold, and 0.48 eV at 300 K. The two states' parabolas cross 3.8 eV up, which is the classical barrier to capture without light. Any error in HSE06's gap passes into these energies. Stiff modes rule the phonons' mean energy, so the Huang–Rhys factor is a lower bound. The hole is taken from its band's edge, though by this method it first traps itself in this crystal, by 0.47 eV, which would lower the zero-phonon line by as much. In our tests in GaN, this method's emission peaks were 0.15 to 0.9 eV too low.", "At a charge of −1 the extra electrons spread widely from each of the search's usual starting structures that settled in PBEsol, whose conduction band lies too low. So four distorted starting structures were relaxed again at a k-point where that band lies 0.16 eV higher. None gave a settled structure with those electrons localised in the gap. A DX centre isn't ruled out.", "O₂ is taken as no richer than at 1000 K and 1 bar, and all else is at 0 K. With the Fermi level less than 1.97 eV above the valence-band top its energy is below zero, so it would form until it had pushed the Fermi level back."], "on_the_method": {"known_error": "Twenty donors' levels were 0.15 eV from measured ones on average, but the seven deeper than 0.1 eV were 0.4 off and the worst 1.4; formation energies were 0.5 eV off for Schottky and Frenkel pairs, nearly all in halides, and a like calculation of neutral oxygen vacancies was 0.8 eV off."}}, "run_times": {"this_property": ["Our DFT code, r²SCAN single point (28 atoms, 40 k-points): 10 s on 4 vCPUs (Intel Xeon).", "Our DFT code, HSE06 single point with band energies (28 atoms, 48 k-points, bands at 2 k-points): 2.0 min on 16 vCPUs (Intel Xeon).", "Our DFT code, r²SCAN single point with band energies (28 atoms, 105 k-points, bands at 4 k-points): 15 s on 4 vCPUs (Intel Xeon).", "Our DFT code, r²SCAN DFPT Γ-point phonons, permittivity and Born charges with their ground state (28 atoms, 60 k-points, further k-points of its own for the field's response): 1.7 min on 16 vCPUs (Intel Xeon).", "pydefect, finite-size charge corrections, 11 runs: 2 to 3 s each on 4 vCPUs (AMD EPYC), summing to 25 s.", "Its runs, timed or not, include those on the perfect crystal, and any on an element, but not those behind its hull of competing phases."]}}